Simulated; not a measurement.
{"series": "Cd in place of Al at the dislocations of AlP", "what_changes": "the dislocation", "about": "These values are gathered from the members' own records, and the series may have further members that aren't given here. A pair of members is compared in the methods that have both. The methods disagree on it if two put it in opposite orders, each by more than any stated margin, and it's otherwise too close to tell if one is within that margin. Signs are counted likewise. A percentage is null where the mean size is within the margin. Agreement between methods doesn't show that they're right.", "quantities": [{"quantity": "the binding energy at the best place found, with the Fermi level at mid-gap unless a note says otherwise, in eV (positive for attraction)", "methods_and_checks": ["Plane-wave PAW DFT, on periodic arrays of dislocations 1 to 4 nm apart. r²SCAN relaxed the structures, and the other methods are single points. This kind of calculation missed its small check against measurements. In Si, r²SCAN binds neutral O 44% and neutral B 90% more strongly than measured, and neutral Au 53% more weakly, though measurements average over sites. A weaker check of sites, mostly against images of nitride alloys, passed with 9 of 10: in eight cases in GaN, AlN and diamond (four from one experiment) r²SCAN puts the solute on the observed side of the core, as its size alone would, and in GaN it picks the dislocation that gathers more Al, but not the one that gathers more Mg. Binding energies in other hosts, and the charge levels, are unchecked."], "members": [{"member": "30° Shockley partial (Al core)", "note": "Its charge is +1 at the core and −1 in the perfect crystal. Its Fermi level is 55% of the way up the gap. In HSE06 the clean cell would itself take up charge at that Fermi level, so the neutral line isn't the true reference there. Its record lists other doubts.", "r²SCAN": 1.11, "HSE06": 1.25, "dielectric-dependent r²SCAN hybrid": 1.19}, {"member": "30° Shockley partial (P core)", "note": "Its charge is −1 at the core and −1 in the perfect crystal. In r²SCAN the clean cell would itself take up charge at that Fermi level, so the neutral line isn't the true reference there. Its record lists other doubts.", "r²SCAN": 0.63, "HSE06": 0.64, "dielectric-dependent r²SCAN hybrid": 0.65}], "agreement": {"margin": 0.03, "all methods": {"on_each_member's_sign": {"agree": 2, "disagree": 0}, "on_each_pair's_order": {"agree": 1, "disagree": 0}}, "HSE06 against r²SCAN": {"on_each_member's_sign": {"agree": 2, "disagree": 0}, "on_each_pair's_order": {"agree": 1, "disagree": 0}, "mean_difference": 0.075, "mean_absolute_difference_as_percent_of_the_mean_size": 8.6, "mean_absolute_difference_in_changes_between_members_as_percent_of_their_mean_size": 27.1}, "dielectric-dependent r²SCAN hybrid against r²SCAN": {"on_each_member's_sign": {"agree": 2, "disagree": 0}, "on_each_pair's_order": {"agree": 1, "disagree": 0}, "mean_difference": 0.05, "mean_absolute_difference_as_percent_of_the_mean_size": 5.7, "mean_absolute_difference_in_changes_between_members_as_percent_of_their_mean_size": 12.5}}}]}